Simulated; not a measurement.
{"material": "amorphous SiO₂/largely crystalline HfO₂ with an oxide layer of 75% La and 25% Ac", "family": "dipole layers between amorphous silica and largely crystalline hafnia", "design": {"dopant": "Ac", "codopant": "La", "share": 75}, "added_cations_1e14_per_cm2": {"Ac": 1.81, "La": 5.44}, "method": "Learned potentials made this structure. NEP89 quenched the two films, and PET-MAD relaxed them, and then, with every mass set to 25 u, melted the middle of the stack at 5000 K, held it at 3200 K for 4.5 ps, cooled it to 1400 K in 9 ps and then to 100 K, and relaxed it. r²SCAN at 500 eV (PAW, Γ point, dipole correction) then relaxed it for up to 12 steps, towards 0.12 eV/Å. Atoms tagged 0 stayed where the potentials put them, and those tagged 2 moved as one body. The undoped stacks' and crystalline oxides' values were calculated beforehand in the DFT code, with the same PAW files. A threshold shift is the vacuum step of a blank, which is the same stack with a layer of HfO₂, less this stack's.", "check_against_measurements": "This method missed its check: for six elements, differences between mean shifts were 0.32 V off, where 0.25 was allowed and predicting no change gives 0.44. That supports a large change's direction, and not its size. The other quantities are unchecked. No measured shift was compared for Ac.", "limits": "There is no silicon channel, gate metal or fixed charge, and the layer was put at the interface by hand. The potentials have no explicit long-range electrostatics. PET-MAD's energies favour large dipoles more than r²SCAN's do, so it probably exaggerates differences between layers. The slab's free faces can set its gap. The melt's height is fixed by an assumed volume for each oxide, which the added thickness mostly repeats.", "note": "This is one small glass. Its step scatters from glass to glass by 0.6 to 1.2 V, depending on the layer, so only the mean of many is a prediction. A state's shares are as the DFT code divides it among the atoms, and another division would give other shares.", "zero_of_the_shifts": "The blank only adds HfO₂ to HfO₂, which should shift nothing, yet its vacuum step lies 0.26 ± 0.05 V from that of the stack with no layer, for an unknown cause. So the zero of these shifts is unsure by about that much, and those from the blank were mostly more negative than the measured ones.", "threshold_shift_of_all_cells_V": {"mean": -0.598, "standard_error": 0.068, "cells": 128, "mean_from_the_stack_with_no_layer": -0.333}, "r2SCAN": {"vacuum_step_hafnia_less_silica_eV": -0.924, "slab_gap_eV": 4.485, "highest_filled_state_shares": {"O": 0.95, "Si": 0.0, "Hf": 0.05, "La": 0.0, "Ac": 0.0}, "lowest_empty_state_shares": {"O": 0.21, "Si": 0.01, "Hf": 0.06, "La": 0.71, "Ac": 0.0}, "threshold_shift_V": -1.0, "largest_force_left_eV_per_angstrom": 0.065, "dopants": {"Ac": {"effective_coordination_number": 7.4, "oxygen_bond_angstrom": 2.586, "share_of_its_oxygens_on_Si": 0.17, "share_of_its_oxygens_on_Hf": 0.83}, "La": {"effective_coordination_number": 5.47, "oxygen_bond_angstrom": 2.461, "share_of_its_oxygens_on_Si": 0.4, "share_of_its_oxygens_on_Hf": 0.63}}, "Si_O_Si_bridges": 42, "oxygens_on_one_Si": 12, "O_O_bonds": 0}, "structure_from_the_learned_potentials": {"cell_angstrom": [10.5, 10.5, 30.0], "elements": "O O O O O Si O Si O O O O Si O Si O Si O Si O O O O Si O Si Si Si O Si O O O Si O Si Si O Si Si O O Si O O Si O Si O O O O O O O Si Si O O O O Si O O O O O O Si O O Si O O O O Hf O Hf Hf Hf Hf O O O O O O O Hf O O O O O O Hf O Hf Hf O O O O O O Hf O O O O Hf O Hf O O O Hf O Hf O O O O Hf O O O O O Hf Hf Hf O O Hf Hf O O Hf O Hf Hf Hf O La O O O O La La O Ac La Ac O O La O O O O La", "tags": "11101000101010011001111111101001000111111101001000110011101000000100001011211122222121222121112122121111212211212121222222112212221211111211211211111111111111111111", "positions_angstrom": [[0.803, 8.527, 15.445], [2.655, 7.454, 9.934], [4.253, 2.09, 13.464], [7.817, 4.798, 8.191], [0.219, 5.655, 18.601], [1.522, 1.25, 6.44], [5.402, 3.393, 7.934], [4.64, 0.647, 6.571], [2.655, 4.602, 14.22], [2.52, 8.545, 5.62], [4.033, 4.965, 9.921], [1.077, 5.396, 6.921], [4.519, 0.321, 9.693], [9.558, 6.74, 8.152], [8.636, 4.002, 7.034], [9.426, 1.226, 9.673], [2.692, 6.1, 13.65], [3.071, 0.876, 6.326], [10.462, 2.067, 8.793], [3.45, 6.43, 12.192], [8.813, 7.591, 17.432], [7.456, 6.571, 9.963], [4.256, 1.574, 10.718], [0.115, 4.956, 17.06], [9.625, 5.111, 10.156], [0.296, 7.115, 14.831], [6.855, 9.891, 11.332], [1.106, 8.886, 6.337], [10.411, 3.899, 12.318], [4.436, 5.568, 5.939], [0.708, 10.421, 5.877], [0.779, 2.887, 9.937], [4.964, 9.688, 5.937], [10.241, 6.297, 6.732], [1.336, 2.779, 5.834], [8.538, 1.619, 10.986], [2.996, 6.022, 10.657], [8.188, 3.206, 11.191], [3.459, 1.5, 12.178], [9.082, 4.523, 11.563], [1.752, 5.048, 10.973], [8.305, 5.78, 12.253], [2.011, 4.146, 6.467], [7.208, 0.786, 10.606], [1.316, 8.785, 7.964], [4.153, 4.334, 8.418], [9.241, 7.114, 14.532], [5.995, 3.208, 6.41], [0.04, 7.7, 5.954], [4.352, 5.691, 7.56], [9.077, 4.659, 16.636], [9.067, 1.05, 12.396], [7.597, 3.036, 6.304], [9.241, 5.176, 6.065], [3.029, 10.142, 9.595], [1.194, 3.579, 11.305], [7.442, 7.048, 11.528], [9.753, 3.099, 7.776], [7.912, 8.646, 11.272], [5.626, 4.54, 5.545], [3.855, 8.33, 7.859], [4.02, 8.399, 6.229], [4.667, 7.1, 5.493], [5.421, 1.825, 5.805], [1.115, 1.322, 7.985], [5.397, 9.653, 10.537], [2.792, 3.655, 7.82], [5.012, 0.698, 8.155], [2.661, 8.774, 8.881], [3.067, 4.83, 5.425], [3.108, 10.481, 12.569], [8.626, 5.834, 9.12], [5.917, 1.29, 17.101], [2.668, 3.0, 19.49], [2.244, 2.009, 24.574], [2.121, 2.517, 12.139], [3.826, 9.73, 20.462], [7.339, 5.473, 18.793], [7.493, 8.407, 24.147], [2.242, 5.82, 23.052], [0.493, 8.408, 24.15], [0.494, 3.156, 24.149], [7.494, 6.934, 22.759], [3.576, 10.5, 18.523], [0.492, 9.658, 22.565], [9.282, 0.421, 20.949], [0.494, 1.685, 22.759], [5.744, 7.262, 24.573], [0.494, 4.408, 22.566], [6.401, 9.848, 17.019], [9.241, 9.701, 24.52], [6.066, 4.627, 16.236], [9.695, 1.26, 15.202], [4.096, 7.88, 19.635], [9.242, 2.009, 24.573], [9.146, 5.51, 20.886], [3.994, 8.406, 24.15], [7.492, 1.684, 22.759], [8.101, 0.702, 14.137], [5.742, 5.82, 23.051], [6.882, 2.063, 14.768], [2.305, 5.484, 20.764], [5.788, 3.07, 20.24], [3.488, 2.502, 16.337], [2.243, 7.26, 24.575], [2.803, 6.725, 17.604], [5.742, 0.571, 23.049], [9.243, 7.26, 24.574], [5.744, 10.425, 20.804], [9.502, 8.496, 20.271], [3.991, 4.406, 22.568], [0.59, 9.863, 20.359], [7.492, 9.657, 22.563], [2.102, 7.036, 19.428], [3.991, 9.656, 22.566], [5.691, 5.645, 20.928], [2.24, 9.702, 24.523], [2.242, 0.571, 23.05], [0.493, 6.935, 22.76], [9.243, 0.572, 23.048], [5.743, 2.011, 24.574], [5.742, 4.452, 24.525], [3.584, 7.048, 14.682], [1.212, 6.765, 13.519], [7.493, 3.156, 24.15], [3.993, 1.684, 22.76], [1.694, 0.618, 16.352], [3.993, 6.933, 22.763], [7.491, 4.407, 22.566], [2.24, 4.451, 24.526], [7.376, 4.258, 20.502], [9.243, 5.821, 23.05], [7.681, 9.748, 20.417], [4.486, 5.089, 18.711], [2.078, 8.488, 20.832], [4.963, 1.581, 15.264], [4.102, 4.124, 20.401], [9.242, 4.45, 24.523], [2.291, 0.503, 20.955], [2.398, 1.543, 18.067], [5.743, 9.702, 24.522], [8.925, 6.872, 19.268], [5.635, 6.743, 19.055], [3.993, 3.156, 24.15], [1.046, 8.662, 18.555], [4.522, 8.719, 13.056], [6.559, 10.159, 12.914], [7.119, 7.858, 19.878], [6.131, 7.21, 12.413], [7.744, 9.75, 15.598], [3.741, 4.947, 16.403], [0.357, 3.618, 20.256], [5.736, 7.901, 17.279], [9.965, 9.901, 16.99], [7.556, 6.5, 15.832], [2.927, 8.812, 16.555], [8.685, 3.147, 19.497], [0.728, 5.941, 15.923], [7.396, 3.142, 17.34], [1.014, 3.58, 17.054], [4.828, 10.074, 15.378], [7.749, 10.244, 18.44], [0.661, 0.893, 18.876], [1.268, 2.386, 14.874]]}, "structure_after_r2SCAN": {"cell_angstrom": [10.5, 10.5, 30.0], "elements": "O O O O O Si O Si O O O O Si O Si O Si O Si O O O O Si O Si Si Si O Si O O O Si O Si Si O Si Si O O Si O O Si O Si O O O O O O O Si Si O O O O Si O O O O O O Si O O Si O O O O Hf O Hf Hf Hf Hf O O O O O O O Hf O O O O O O Hf O Hf Hf O O O O O O Hf O O O O Hf O Hf O O O Hf O Hf O O O O Hf O O O O O Hf Hf Hf O O Hf Hf O O Hf O Hf Hf Hf O La O O O O La La O Ac La Ac O O La O O O O La", "tags": "11101000101010011001111111101001000111111101001000110011101000000100001011211122222121222121112122121111212211212121222222112212221211111211211211111111111111111111", "positions_angstrom": [[0.696, 9.071, 15.03], [2.629, 7.454, 9.887], [4.233, 2.319, 13.29], [7.817, 4.798, 8.191], [0.263, 6.032, 18.334], [1.522, 1.25, 6.44], [5.402, 3.393, 7.934], [4.64, 0.647, 6.571], [2.471, 4.818, 14.077], [2.52, 8.545, 5.62], [4.031, 4.964, 9.912], [1.077, 5.396, 6.921], [4.494, 0.352, 9.678], [9.558, 6.74, 8.152], [8.636, 4.002, 7.034], [9.428, 1.218, 9.647], [2.609, 6.304, 13.51], [3.071, 0.876, 6.326], [10.462, 2.067, 8.793], [3.491, 6.494, 12.105], [8.864, 7.864, 17.174], [7.47, 6.578, 9.98], [4.217, 1.659, 10.616], [0.172, 5.474, 16.742], [9.631, 5.129, 10.151], [0.242, 7.618, 14.484], [6.867, 9.945, 11.279], [1.106, 8.886, 6.337], [10.398, 3.944, 12.307], [4.436, 5.568, 5.939], [0.708, 10.421, 5.877], [0.747, 2.94, 9.905], [4.964, 9.688, 5.937], [10.241, 6.297, 6.732], [1.336, 2.779, 5.834], [8.54, 1.651, 10.946], [2.997, 6.041, 10.616], [8.186, 3.237, 11.143], [3.44, 1.617, 12.086], [9.061, 4.551, 11.552], [1.732, 5.101, 10.933], [8.303, 5.801, 12.25], [2.011, 4.146, 6.467], [7.2, 0.845, 10.554], [1.316, 8.785, 7.964], [4.153, 4.334, 8.418], [9.201, 7.549, 14.129], [5.995, 3.208, 6.41], [0.04, 7.7, 5.954], [4.352, 5.691, 7.56], [9.162, 5.108, 16.268], [9.109, 1.096, 12.339], [7.597, 3.036, 6.304], [9.241, 5.176, 6.065], [3.018, 10.149, 9.58], [1.161, 3.642, 11.265], [7.477, 7.106, 11.54], [9.753, 3.099, 7.776], [7.909, 8.698, 11.189], [5.626, 4.54, 5.545], [3.855, 8.33, 7.859], [4.02, 8.399, 6.229], [4.667, 7.1, 5.493], [5.421, 1.825, 5.805], [1.115, 1.322, 7.985], [5.388, 9.702, 10.514], [2.792, 3.655, 7.82], [5.012, 0.698, 8.155], [2.661, 8.774, 8.881], [3.067, 4.83, 5.425], [3.137, 10.596, 12.477], [8.626, 5.834, 9.12], [5.981, 1.644, 16.854], [2.756, 3.259, 19.2], [2.327, 2.22, 24.303], [2.066, 2.565, 12.072], [3.928, 9.93, 20.211], [7.4, 5.721, 18.517], [7.576, 8.618, 23.876], [2.325, 6.032, 22.781], [0.576, 8.619, 23.879], [0.576, 3.368, 23.878], [7.576, 7.145, 22.488], [3.798, 10.679, 18.227], [0.575, 9.87, 22.294], [9.358, 0.656, 20.694], [0.577, 1.896, 22.488], [5.827, 7.473, 24.302], [0.577, 4.619, 22.296], [6.281, 10.152, 16.899], [9.324, 9.912, 24.249], [6.149, 4.948, 15.917], [9.484, 1.7, 15.237], [4.161, 8.075, 19.455], [9.325, 2.22, 24.302], [9.211, 5.743, 20.612], [4.077, 8.618, 23.879], [7.575, 1.895, 22.488], [8.06, 0.9, 14.057], [5.825, 6.031, 22.78], [6.82, 2.306, 14.45], [2.381, 5.711, 20.506], [5.86, 3.286, 20.054], [3.502, 2.754, 16.193], [2.326, 7.471, 24.304], [2.894, 6.939, 17.435], [5.825, 0.782, 22.778], [9.326, 7.471, 24.304], [5.816, 10.665, 20.574], [9.582, 8.789, 19.892], [4.074, 4.618, 22.297], [0.672, 10.137, 20.11], [7.575, 9.869, 22.292], [2.139, 7.292, 19.215], [4.074, 9.868, 22.295], [5.773, 5.867, 20.662], [2.323, 9.913, 24.252], [2.325, 0.783, 22.779], [0.576, 7.146, 22.489], [9.326, 0.783, 22.777], [5.826, 2.222, 24.303], [5.825, 4.663, 24.254], [3.542, 7.209, 14.537], [1.219, 7.114, 13.252], [7.576, 3.367, 23.879], [4.076, 1.896, 22.489], [1.678, 0.935, 16.212], [4.076, 7.144, 22.492], [7.574, 4.618, 22.295], [2.323, 4.662, 24.255], [7.449, 4.478, 20.201], [9.326, 6.032, 22.779], [7.745, 9.983, 20.169], [4.618, 5.28, 18.445], [2.135, 8.735, 20.608], [4.941, 1.828, 15.086], [4.198, 4.351, 20.14], [9.325, 4.661, 24.252], [2.422, 0.735, 20.666], [2.55, 1.709, 17.89], [5.826, 9.913, 24.251], [8.944, 7.123, 18.992], [5.689, 6.977, 18.786], [4.076, 3.367, 23.88], [1.193, 8.992, 18.288], [4.526, 8.849, 12.967], [6.568, 10.242, 12.847], [7.164, 8.1, 19.642], [6.212, 7.302, 12.489], [7.655, 9.996, 15.496], [3.798, 5.17, 16.214], [0.433, 3.883, 19.908], [5.772, 8.137, 17.046], [9.911, 10.222, 16.88], [7.544, 6.888, 15.506], [2.812, 9.018, 16.292], [8.766, 3.422, 19.138], [0.728, 6.593, 15.707], [7.579, 3.436, 16.875], [1.094, 4.128, 16.704], [4.778, 10.341, 15.24], [7.704, 10.528, 18.24], [0.747, 1.234, 18.712], [1.185, 2.715, 14.771]]}, "run_times": ["melt and quench of 2 cells with the learned potential PET-MAD, 64 runs (164 atoms): 1,995 to 6,386 s each on 4 vCPUs (AMD EPYC, Intel Xeon).", "r²SCAN relaxation, 128 runs (164 atoms): 280 to 3,078 s each on 16 vCPUs (AMD EPYC, Intel Xeon).", "HSE06 single point, 4 runs (164 atoms): 790 to 1,304 s each on 16 vCPUs (AMD EPYC, Intel Xeon)."]}